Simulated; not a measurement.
{"formula": "TlPb3Br7", "space_group": "C2/m", "property": "relaxed structure and formation energy", "method": {"name": "r²SCAN+rVV10", "program": "dft"}, "notes": ["A learned potential took the relaxation's first steps, and DFT finished it. No distortion of lower symmetry was looked for, except any that an order of spins or orbitals brings, so the crystal may be unstable against one.", "The values with spin–orbit coupling rest on a further run, with no atom moved. All the others leave it out. In our tests on four compounds of Pb, formation energies lay 0.12 eV per atom below measured enthalpies on average without the coupling, and 0.03 below with it.", "The hull is built from a list of measured and predicted phases of these elements, in the same method. Most of those were relaxed by a learned potential and then loosely by DFT, which in a few left the potential's cell as it was.", "Without spin–orbit coupling, which lowers free atoms of Tl, Pb, Bi and Po, the cohesive energy is too high.", "A label such as Pb1 counts that element's sites, in the structure's order.", "The formation energy is relative to hcp Tl, fcc Pb and solid Br₂.", "Our list of phases has no other structure of this formula, so none was compared.", "Without spin–orbit coupling, the gap in r²SCAN+rVV10 of a halide of Tl or Pb is typically about 10% too narrow.", "With spin–orbit coupling a gap in r²SCAN+rVV10 is usually too narrow, so it needn't be nearer the real one than the gap without."], "values": {"formation_energy_eV_per_atom": -0.995, "energy_above_hull_meV_per_atom": 58, "cohesive_energy_eV_per_atom": 3.0, "band_gap_eV": 2.92, "gap_is_direct": false, "least_direct_gap_eV": 3.06, "density_g_per_cm3": 6.33, "volume_Å3_per_atom": 33.06, "magnetic_order": "none", "formation_energy_with_spin_orbit_eV_per_atom": -0.899, "band_gap_with_spin_orbit_eV": 2.4, "least_direct_gap_with_spin_orbit_eV": 2.49, "dimensions_of_bonding": 3, "is_polar": false, "nearest_neighbours_Å": {"Pb–Br": 2.98, "Tl–Br": 3.28}, "neighbours": {"Tl": "8 Br (2 at 3.28, 2 at 3.61 and 4 at 3.78 Å) [4 more Br at 4.45 Å]", "Pb1": "6 Br (2 at 2.98 and 4 at 3.02 Å) [PbBr₆ octahedron, angles 79 to 101°]", "Pb2": "7 Br at 3.02 to 3.20 Å [PbBr₇ pentagonal bipyramid]", "Br1": "2 Pb at 3.02 Å (180° apart) and 2 Tl at 3.61 Å", "Br2": "3 Pb (1 at 2.98 and 2 at 3.12 Å) and 1 Tl at 3.28 Å", "Br3": "3 Pb (1 at 3.02, 1 at 3.04 and 1 at 3.20 Å) and 1 Tl at 3.78 Å"}, "lowest_mixture_of_other_formulas": [{"formula": "TlPb2Br5", "space_group": "P2_1/c", "share_of_atoms": 0.727, "formation_energy_eV_per_atom": -1.051, "structure_is_from": "the Materials Project"}, {"formula": "PbBr2", "space_group": "Pnma", "share_of_atoms": 0.273, "formation_energy_eV_per_atom": -1.055, "structure_is_from": "the Materials Project"}], "energy_above_that_mixture_meV_per_atom": 58}, "structure": {"cell": {"a": 9.454, "b": 11.163, "c": 7.215, "beta": 107.24}, "sites": [["Tl", "2a", 0, 0, 0], ["Pb", "2b", 0, 0.5, 0], ["Pb", "4h", 0, 0.2701, 0.5], ["Br", "2c", 0, 0, 0.5], ["Br", "4i", 0.338, 0, 0.2976], ["Br", "8j", 0.1787, 0.2913, 0.2138]], "relaxed_in": "r²SCAN+rVV10", "before_relaxation": {"source": "a calculated one from the Alexandria database", "space_group": "C2/m", "cell": {"a": 9.899, "b": 11.211, "c": 7.583, "beta": 110.49}, "sites": [["Tl", "2a", 0, 0, 0], ["Pb", "2b", 0, 0.5, 0], ["Pb", "4h", 0, 0.2695, 0.5], ["Br", "2c", 0, 0, 0.5], ["Br", "4i", 0.3451, 0, 0.2781], ["Br", "8j", 0.1689, 0.2884, 0.2269]]}}, "notes_on_the_results": {"notes": ["Through its 8 Br, Tl shares edges with 10 Pb, and corners with 2 Tl and 2 Pb. Through its 6 Br, Pb1 shares edges with 2 Tl and 4 Pb, and corners with 2 Tl and 4 Pb (Pb–Br–Pb 141°). Through its 7 Br, Pb2 shares edges with 4 Tl and 5 Pb, and corners with 3 Pb.", "No moments survive from a start with parallel spins.", "The band gap is indirect, from a point near k = (0.06, 0.74, −0.06) to a point near k = (0, 0.44, 0.5). The least direct gap lies at a point near k = (0, 0.44, 0.5). Here k is in the reciprocal axes of the conventional cell."], "on_the_method": {"known_error": "On compounds with a large volume per atom in our tests, it missed measured formation enthalpies by 0.06 eV per atom and volumes by 1.7% on average. Its competing phases and elements may have used any of our builds. Put on one zero, their energies agreed within 0.13 meV per atom in nine of ten, but about one magnetic run in fifty ended in another state."}}, "run_times": {"relaxation_and_ground_state": ["The learned potential PET-MAD, first guess at the structure, which DFT may not use (11 atoms): 8 s on 4 vCPUs (AMD EPYC).", "r²SCAN+rVV10 single point, 2 runs (11 atoms): 11 s (18 k-points) and 16 s (3×3×3 k-mesh, spin-polarised) on 4 vCPUs (Intel Xeon).", "r²SCAN+rVV10 relaxation, 2 runs (11 atoms): 4 s (5×5×5 k-mesh, 2 steps) and 5 s (3×3×3 k-mesh, 7 steps) on 16 vCPUs (AMD EPYC).", "r²SCAN+rVV10 single point with band energies, 3 runs (11 atoms, 24 k-points): from 4 s (bands at 69 k-points) to 11 s (bands at 76 k-points) on 16 vCPUs, summing to 22 s.", "r²SCAN+rVV10+SOC single point with band energies, 2 runs (11 atoms, 18 k-points): 5 s (bands at 12 k-points) and 11 s (with a search for the band edges over many further k-points) on 16 vCPUs.", "Together these used 15 vCPU-minutes."]}}